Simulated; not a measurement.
{"formula": "Ba3FeSbO7", "space_group": "I4mm", "property": "vacancy", "of": {"defect": "O vacancy", "site": ["O", "2a", 0, 0, 0.6914], "charge": 0}, "method": {"name": "r²SCAN+U (U = 2.5 eV on Fe) supercell, relaxed in a fixed cell", "program": "dft", "known_error": ""}, "notes": ["It is in an antiferromagnetic supercell of 96 atoms that repeats every 11.4 Å.", "With a U, the energy of elemental O has a shift that is fitted to measured formation enthalpies.", "In the compound the chemical potential of O is at most its element's, and wherever it is lower, the vacancy costs less by as much.", "Only the neutral defect was calculated, though in a crystal with a gap a charged one may cost less.", "An element's sites are numbered in the order in which the structure lists them.", "The values leave out spin–orbit coupling.", "The remaining notes are on the crystal's structure and ground state.", "In our tests on oxides, the gap in r²SCAN with a U missed measured ones by 0.5 eV on average, and was about as often too wide as too narrow.", "r²SCAN+U can choose the wrong magnetic order, or give one to a crystal that really has none."], "caution": "Some of these results are doubtful; see the notes after them.", "structure": {"cell": {"a": 4.035, "c": 22.275}, "sites": [["Ba", "2a", 0, 0, 0], ["Ba", "2a", 0, 0, 0.1688], ["Ba", "2a", 0, 0, 0.37], ["Fe", "2a", 0, 0, 0.574], ["Sb", "2a", 0, 0, 0.777], ["O", "2a", 0, 0, 0.486], ["O", "2a", 0, 0, 0.6914], ["O", "2a", 0, 0, 0.8661], ["O", "4b", 0, 0.5, 0.0839], ["O", "4b", 0, 0.5, 0.2811]], "relaxed_in": "r²SCAN+U (U = 2.5 eV on Fe)", "starting_structure": "a calculated one, made by putting other elements into a structure from the Materials Project or the Crystallography Open Database and relaxing it with the learned potential PET-OMat"}, "values": {"formation_energy_with_its_atom_put_in_its_element_eV": 2.99, "element_as": "O₂'s fitted energy", "change_of_net_moment_muB": 0.0}, "ground_state": {"method": "r²SCAN+U", "program": "dft", "energy_above_hull_meV_per_atom": 2, "magnetic_order": "antiferromagnetic"}, "notes_on_the_results": {"notes": ["Of the sites that DFT relaxed, the cheapest is O2.", "Relaxing moves the nearest atom, Sb, by 0.14 Å inwards.", "The crystal's gap in r²SCAN+U is 1.63 eV, and the vacancy leaves no level deep in it, and no free electrons or holes. Its filled levels lie in the valence band or near it, so any electrons that it frees lie that low, which doesn't rule out a deep donor.", "Taken as a simple anion's, the vacancy frees two electrons. A U can hold them on single atoms, so relaxations were started with them on chosen atoms, and with none chosen. In the lowest, no single atom with a U takes up much of them. Every start ended in that state. Other placements may be lower.", "A learned potential (PET-OMat) gave DFT its first guesses, and found no other low minimum by pushing the atoms around this vacancy. Also relaxed: O4, 1.09 eV higher (its largest move is O's 0.16 Å and its highest filled level lies about 0.9 eV above the valence band); O1, 1.75 eV higher (its largest move is Fe's 0.18 Å and its highest filled level lies about 1.7 eV above the valence band). Further sites were relaxed only with that potential, which puts O3 and O5 higher, though it can misrank them."]}, "run_times": {"this_property": ["The learned potential PET-OMat, relaxations of a supercell with a vacancy (95 atoms, 5 defect positions): 50 s on 16 vCPUs (Intel Xeon).", "r²SCAN+U relaxation in a fixed cell, 10 runs (4 k-points, spin-polarised): from 56 s (95 atoms, 6 steps) to 4.3 min (95 atoms, 9 steps) on 16 vCPUs (Intel Xeon), summing to 25 min.", "r²SCAN+U single point, 2 runs (24 atoms, spin-polarised): 28 s (16 k-points) and 63 s (48 k-points) on 4 vCPUs (Intel Xeon).", "r²SCAN+U single point (95 atoms, 12 k-points, spin-polarised): 2.8 min on 16 vCPUs (Intel Xeon).", "Together these used 7.8 vCPU-hours.", "Its runs, timed or not, include those on the perfect crystal, but not any shared ones behind its element's energy."]}}